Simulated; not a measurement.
{"formula": "CaMn2O4", "space_group": "Fddd", "property": "magnetic ground state among collinear orders", "method": {"name": "r²SCAN+U (U = 1.7 eV on Mn)", "program": "dft", "known_error": "On oxides and halides with a U in our tests, it told rightly whether a magnet has a net moment or is an antiferromagnet in 158 of 184, missed measured ordered moments by 0.3 μB on average, and gave an order to 10 of 11 that really have none. Its competing phases and elements may have used any of our builds. Put on one zero, their energies agreed within 0.13 meV per atom in nine of ten, but about one magnetic run in fifty ended in another state."}, "notes": ["The moments are spins alone, and a site's is that within a sphere whose radius is about 0.4 of its atom's shortest bond.", "In our tests on oxides, the gap in r²SCAN with a U missed measured ones by 0.5 eV on average, and was about as often too wide as too narrow.", "With a U, an order of the d orbitals can distort a crystal far more than it really does."], "caution": "Some of these results are doubtful; see the notes after them.", "structure": {"origin_choice": 2, "cell": {"a": 6.876, "b": 9.093, "c": 10.58}, "sites": [["Ca", "8a", 0.125, 0.125, 0.125], ["Mn", "16d", 0.5, 0.5, 0.5], ["O", "32h", 0.0234, 0.2909, 0.981]], "relaxed_in": "r²SCAN+U (U = 1.7 eV on Mn)", "starting_structure": "a calculated one from the Materials Project"}, "values": {"magnetic_order": "antiferromagnetic", "kind_of_order_is_decided_in_this_method": true, "net_moment_μB_per_formula_unit": 0.0, "site_moments_μB": {"Mn": [3.3, -3.3], "O": [0.04, -0.04]}, "list_of_orders_from_another_structure_or_filling": [{"order": "the ground state's order (spins opposed in all of the Mn–Mn pairs at 2.92 Å, half at 3.29 Å and all at 5.90 Å)", "energy_meV_per_magnetic_atom": -39}, {"order": "spins opposed in all of the Mn–Mn pairs at 2.92 Å, half at 3.29 Å and none at 5.90 Å", "energy_meV_per_magnetic_atom": -38}, {"order": "spins opposed in half of the Mn–Mn pairs at 2.92 Å, 3/4 at 3.29 Å and half at 5.90 Å", "energy_meV_per_magnetic_atom": -25}, {"order": "spins opposed in half of the Mn–Mn pairs at 2.92 Å, half at 3.29 Å and half at 5.90 Å", "energy_meV_per_magnetic_atom": -22}, {"order": "parallel spins", "energy_meV_per_magnetic_atom": 0}]}, "ground_state": {"method": "r²SCAN+U", "program": "dft", "energy_above_hull_meV_per_atom": 50}, "notes_on_the_results": {"notes": ["By their coarse meshes of k-points, the list's energies can be several meV off.", "The runs in the list of orders had another structure, spin state or filling of the orbitals than the ground state, so their energies don't measure the coupling of its spins.", "The crystal's relaxation moved far from the starting structure.", "The crystal's relaxation began in space group I4_1/amd with 14 atoms in the primitive cell, and didn't keep that symmetry.", "The crystal lies 50 meV per atom above another structure of this formula, a measured one (COD 9012372) in space group Pbcm.", "Spins are opposed in all of the Mn–Mn pairs at 2.85 Å and in none at 3.15 Å. The spins form alternating (010) layers, 2.3 Å apart. In the usual tetragonal axes of the undistorted crystal, they are (110) layers.", "This is the lowest state found from eight collinear starts. The list's distances and energies, per Mn, are from rougher runs with fewer k-points, on the structure to which parallel spins first relaxed. With the two compared states relaxed and with the full k-points, this state lies 52 meV per Mn below parallel spins. The list leaves out further states, from −20 up.", "Parallel spins gain 74 meV per Mn by a distortion that changes the crystal's symmetry, to which an opposed order led, and the comparison allows for that.", "The electrons with a U may settle in several states, and this is the lowest that a search found in this cell. The orbitals with a U have less symmetry than the starting structure, and the atoms were free to follow."]}}